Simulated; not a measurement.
{"formula": "Sr3(BO3)P", "space_group": "P6_3/mmc", "property": "point defect", "of": {"defect": "La on Sr's site", "site": ["Sr", "2b", 0, 0, 0.25]}, "method": {"name": "r²SCAN supercell at one k-point, searched from several starting structures in PBEsol, corrected for its size, and set against HSE06's band edges", "program": "VASP 6.6.1, with our DFT code for the band edges and the permittivity, and pydefect 0.10.1 for the correction", "known_error": "Twenty donors' levels were 0.15 eV from measured ones on average, but the seven deeper than 0.1 eV were 0.4 off and the worst 1.4; formation energies were 0.5 eV off for Schottky and Frenkel pairs, nearly all in halides, and a like calculation of neutral oxygen vacancies was 0.8 eV off."}, "notes": ["Charges from +1 to −1 were calculated, in a supercell of 64 atoms whose images lie 10.5 Å apart. There, at one mean-value k-point, away from Γ, VASP relaxed eleven defect structures with PBEsol, and then, with r²SCAN, the best at each charge that the defect held. A relaxation stops, often at its first step in the second functional, once it is predicted to gain under 4 meV more in the first or 8 meV in the second, and that gain is counted. One that runs out of steps may have up to 50 meV left. The size correction (after Kumagai and Oba) uses a static permittivity of 10.5 to 12.6 by axis. Of two sites it is on the one that is lowest at a charge of +1, by 0.35 eV in PBEsol. Its other charges were started only there, and on another site its levels may differ.", "Aligned by the mean electrostatic potential, HSE06's valence-band top lies 0.37 eV below r²SCAN's, and its conduction-band bottom 0.03 eV below r²SCAN's, whose gap is 2.57 eV with the supercell's settings. Unless it is said below, a deep level stays put while those edges move, so its depth changes by that edge's shift.", "The remaining notes are on the crystal's structure and ground state.", "The gap in r²SCAN is typically 20 to 30% too narrow, by our tests."], "caution": "Some of these results are doubtful; see the notes after them.", "structure": {"cell": {"a": 5.262, "c": 12.742}, "sites": [["Sr", "2b", 0, 0, 0.25], ["Sr", "4f", "1/3", "2/3", 0.6009], ["B", "2c", "1/3", "2/3", 0.25], ["P", "2a", 0, 0, 0], ["O", "6h", 0.4845, 0.969, 0.25]], "relaxed_in": "r²SCAN", "starting_structure": "a measured one from the Crystallography Open Database"}, "values": {"host_band_gap_eV": 2.91, "stable_charges": [1, 0], "further_charges_may_be_stable": true, "transition_levels": [{"charges": "+1/0", "above_valence_band_eV": null, "below_conduction_band_eV": null}], "formation_energy_with_fermi_level_at_valence_band_top_eV": {"+1": -1.44, "0": null}, "formation_energy_with_fermi_level_in_mid_gap_eV": 0.02, "growth_for_these_energies": {"favours_the_defect": "most", "chemical_potentials_from_elements_at_0_K_eV": {"La": -1.71, "Sr": -1.06}, "in_equilibrium_with": ["solid Sr₃(BO₃)₂ from the Materials Project", "solid La₂O₃ from the Materials Project", "solid LaP from the Materials Project", "solid SrLa₂B₁₈ (structure by analogy)"]}, "unpaired_electrons": {"+1": 0, "0": 1}}, "ground_state": {"method": "r²SCAN", "program": "our DFT code", "energy_above_hull_meV_per_atom": 0, "magnetic_order": "none"}, "notes_on_the_results": {"notes": ["It isn't known whether the defect can turn negative.", "At a charge of +1, it has 6 O at 2.59 Å, 3 B at 3.02 Å and 2 P at 3.11 Å, where Sr had 6 O at 2.63 Å, 3 B at 3.04 Å and 2 P at 3.19 Å. At a charge of 0 the defect has the localised electron. 39% of its orbital is on one La, with 23% in all on three Sr, up to 5.4 Å away. The La's 6 bonds to O, of 2.59 Å, lengthen by between 0.00 and 0.04 Å, and its 2 bonds to P, of 3.11 Å, change by between −0.01 and +0.04 Å.", "The following capture's numbers are only for information, and aren't settled, since the energy of one of its two charges isn't. At a charge of 0 the defect can capture a hole from the valence-band top, which frees 2.55 eV. The atoms then move, by 1.4 amu^½ Å in mass-weighted distance, and give 0.29 eV to phonons, so the emission peaks at 2.26 eV. Of that relaxation, 0.19 eV is the correction for the cell's size, mostly for the ions' polarisation beyond it. The motion and its forces are only those within the cell. By the forces that set off that motion, the phonons' mean energy is 52 meV, and so the Huang–Rhys factor is 5.6. That makes the band 0.29 eV wide at half its height in the cold, and 0.33 eV at 300 K. The two states' parabolas cross 4.4 eV up, which is the classical barrier to capture without light. Any error in HSE06's gap passes into these energies.", "Where La has a partly filled d or f shell, its levels are less sure, since r²SCAN misplaces such a shell. At a charge of −1 the extra electrons spread widely from each of the search's usual starting structures that settled in PBEsol, whose conduction band lies too low. So four distorted starting structures were relaxed again at a k-point where that band lies 0.11 eV higher. None gave a settled structure with those electrons localised in the gap. A DX centre isn't ruled out.", "At a charge of 0 the electron settles on La, whose empty 4f levels r²SCAN puts too low, so that charge's energy and levels aren't settled.", "These numbers aren't settled, and are only for information. With the Fermi level at the valence-band top, the formation energy came out at 1.11 eV at a charge of 0. A localised carrier's energy is from an orbital of the distorted cell without it, and moves with its band edge from r²SCAN to HSE06. Counted from the valence-band top, the runs put the level (+1/0) at 2.55 eV.", "O₂ is taken as no richer than at 1000 K and 1 bar, and all else is at 0 K. With the Fermi level less than 1.44 eV above the valence-band top its energy is below zero, so it would form until it had pushed the Fermi level back.", "Only the nearest neighbours are listed, so longer bonds may be left out. HSE06 often makes so wide a gap too narrow, by a few tenths of an eV or, in the widest, by over 2 eV, so levels may lie further from one edge or both than is given, and one just inside the true gap may be missed. The edges' error also passes into the formation energies of charged states, and of those with a shallow or localised carrier."]}, "run_times": {"this_property": ["Our DFT code, r²SCAN single point (16 atoms, 50 k-points): 11 s on 4 vCPUs (AMD EPYC).", "Our DFT code, HSE06 single point with band energies (16 atoms, 50 k-points, bands at 2 k-points): 55 s on 16 vCPUs (AMD EPYC).", "Our DFT code, r²SCAN single point with band energies (16 atoms, 108 k-points, bands at 4 k-points): 12 s on 4 vCPUs (AMD EPYC).", "Our DFT code, r²SCAN DFPT Γ-point phonons, permittivity and Born charges with their ground state (16 atoms, 75 k-points, further k-points of its own for the field's response): 39 s on 16 vCPUs (AMD EPYC).", "pydefect, finite-size charge corrections, 17 runs: 2 to 4 s each on 4 vCPUs, summing to 41 s.", "Its runs, timed or not, include those on the perfect crystal, and any on an element, but not those behind its hull of competing phases."]}}